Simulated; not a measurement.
{"formula": "Ca5Ge5Si2", "space_group": "C2/m", "property": "relaxed structure and formation energy", "method": {"name": "r²SCAN", "program": "dft", "known_error": "On alloys and other crystals with few anions or none in our tests, it missed measured formation enthalpies by 0.05 eV per atom and volumes by 1.5% on average. Its competing phases and elements may have used any of our builds. Put on one zero, their energies agreed within 0.13 meV per atom in nine of ten, but about one magnetic run in fifty ended in another state."}, "notes": ["A learned potential took the relaxation's first steps, and DFT finished it. No distortion of lower symmetry was looked for, except any that an order of spins or orbitals brings, so the crystal may be unstable against one.", "The hull is built from a list of measured and predicted phases of these elements, in the same method. Most of those were relaxed by a learned potential and then loosely by DFT, which in a few left the potential's cell as it was.", "The states at the Fermi level are averaged over about 0.1 eV.", "A label such as Ca1 counts that element's sites, in the structure's order.", "The formation energy is relative to fcc Ca, diamond Ge and diamond Si.", "Our list of phases has no other structure of this formula, so none was compared."], "structure": {"cell": {"a": 14.821, "b": 4.278, "c": 11.541, "beta": 130.28}, "sites": [["Ca", "2a", 0, 0, 0], ["Ca", "4i", 0.1099, 0, 0.4272], ["Ca", "4i", 0.2027, 0, 0.8325], ["Ge", "2d", 0, 0.5, 0.5], ["Ge", "4i", 0.2506, 0, 0.3132], ["Ge", "4i", 0.446, 0, 0.1769], ["Si", "4i", 0.3633, 0, 0.747]], "relaxed_in": "r²SCAN", "before_relaxation": {"source": "a calculated one from the Alexandria database", "space_group": "C2/m", "cell": {"a": 14.871, "b": 4.309, "c": 11.517, "beta": 129.91}, "sites": [["Ca", "2a", 0, 0, 0], ["Ca", "4i", 0.1104, 0, 0.427], ["Ca", "4i", 0.2034, 0, 0.8347], ["Ge", "2d", 0, 0.5, 0.5], ["Ge", "4i", 0.2526, 0, 0.3143], ["Ge", "4i", 0.4463, 0, 0.1779], ["Si", "4i", 0.3626, 0, 0.7486]]}}, "values": {"formation_energy_eV_per_atom": -0.518, "energy_above_hull_meV_per_atom": 113, "cohesive_energy_eV_per_atom": 3.78, "band_gap_eV": 0.0, "states_at_fermi_level_per_eV_per_atom": 0.39, "unenhanced_sommerfeld_coefficient_mJ_per_K2_per_mol_of_atoms": 0.93, "density_g_per_cm3": 3.69, "volume_Å3_per_atom": 23.26, "magnetic_order": "none", "dimensions_of_bonding": 3, "is_polar": false, "nearest_neighbours_Å": {"Ge–Si": 2.36, "Ge–Ge": 2.83, "Ca–Ge": 3.02}, "neighbours": {"Ca1": "6 Ge (2 at 3.08 and 4 at 3.39 Å) and 4 Si at 3.09 Å", "Ca2": "7 Ge (1 at 3.10, 4 at 3.12 and 2 at 3.13 Å), 3 Si at 3.13 Å and 1 Ca at 3.54 Å", "Ca3": "7 Ge (5 at 3.02 to 3.20 and 2 at 3.66 Å), 1 Si at 3.11 Å and 3 Ca (1 at 3.54 and 2 at 3.81 Å)", "Ge1": "2 Ge at 2.83 Å (180° apart) and 8 Ca (4 at 3.12 and 4 at 3.66 Å) [2 more Ge at 3.27 Å]", "Ge2": "2 Si at 2.53 Å (116° apart), 1 Ge at 2.83 Å and 6 Ca at 3.06 to 3.13 Å", "Ge3": "1 Si at 2.36 Å, 7 Ca at 3.02 to 3.39 Å and 1 Ge at 3.27 Å", "Si": "3 Ge (1 at 2.36 and 2 at 2.53 Å) and 6 Ca (2 at 3.09, 1 at 3.11 and 3 at 3.13 Å)"}, "lowest_mixture_of_other_formulas": [{"formula": "CaGe", "space_group": "Cmcm", "share_of_atoms": 0.833, "formation_energy_eV_per_atom": -0.757, "structure_is_from": "the Materials Project"}, {"formula": "Si", "share_of_atoms": 0.167}], "energy_above_that_mixture_meV_per_atom": 113}, "notes_on_the_results": {"notes": ["No moments survive from a start with parallel spins."]}, "run_times": {"relaxation_and_ground_state": ["The learned potential PET-MAD, first guess at the structure, which DFT may not use (12 atoms): 9 s on 4 vCPUs (AMD EPYC).", "r²SCAN single point, 2 runs (12 atoms): 10 s (120 k-points, light settings) and 40 s (40 k-points, spin-polarised) on 4 vCPUs.", "r²SCAN single point, 2 runs (12 atoms): 18 s (120 k-points, spin-polarised, light settings) and 23 s (375 k-points) on 16 vCPUs (Intel Xeon).", "r²SCAN relaxation, 2 runs (12 atoms, 7 steps): 36 s (160 k-points) and 40 s (375 k-points) on 16 vCPUs.", "r²SCAN single point with band energies (12 atoms, 180 k-points, bands at 225 k-points): 24 s on 16 vCPUs (Intel Xeon).", "Together these used 42 vCPU-minutes."]}}